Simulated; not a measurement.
{"formula": "Y6As5P", "space_group": "C2/m", "property": "orbital make-up of the electronic states", "method": {"name": "r²SCAN, with Löwdin's projections of the states", "program": "our DFT code", "known_error": "In our tests on 61 crystals, our DFT code and VASP agreed within 0.05 eV on a centre and 1 point on a share nine times in ten, but another choice of orbitals often changes a share by 10 to 60% of itself, and typically moves a centre by 0.1 eV, or by 0.3 for an early metal's d and 0.7 for a metal's p."}, "notes": ["Our DFT code projects the states on free atoms' orbitals, made orthogonal by Löwdin's method, and our own script averages over energy, so counts and shares are approximate.", "A shell's centre is the mean energy of the middle 80% of its filled states, over all its element's atoms, and its marks are the means around their 10% and 90% points. Its count includes its share of the bonds, so a formally empty shell has one too.", "Energies are from the Fermi level, and states are counted down to −17 eV. A shell may have gaps between its marks, so its centre is a mean and needn't be a level. Weight in a distant band can pull a mark far out, and the centre too.", "Densities of states are of both spins, and are converged to about 5%, except beside narrow peaks and in dips. Those at the Fermi level are averaged over about 0.1 eV, so beside a steep edge they take in its tail.", "The rest of the states lies in shells that aren't named, such as most elements' outer s, or in no orbital, as between the atoms. Most metals' empty p shells aren't projected on, so their neighbours' counts and shares take in part of that weight.", "The d shell of Y is wide enough to take in part of the neighbours' states, so its weight in the filled states and at the Fermi level can be too high."], "structure": {"cell": {"a": 7.107, "b": 12.309, "c": 7.103, "beta": 109.47}, "sites": [["Y", "4i", 0.2532, 0, 0.7481], ["Y", "8j", 0.2474, 0.3352, 0.748], ["As", "2a", 0, 0, 0], ["As", "4g", 0, 0.3325, 0], ["As", "4h", 0, 0.1666, 0.5], ["P", "2d", 0, 0.5, 0.5]], "relaxed_in": "r²SCAN", "starting_structure": "a calculated one from the Alexandria database"}, "values": {"filled_shells": {"Y 4d": {"electrons_per_atom": 1.9, "centre_eV": null, "lower_mark_eV": null, "upper_mark_eV": -1.3}, "As 4s": {"electrons_per_atom": 1.5, "centre_eV": -10.33, "lower_mark_eV": -10.8, "upper_mark_eV": -9.8}, "As 4p": {"electrons_per_atom": 4.0, "centre_eV": -2.24, "lower_mark_eV": -3.6, "upper_mark_eV": -1.1}, "P 3p": {"electrons_per_atom": 4.0, "centre_eV": -2.36, "lower_mark_eV": -3.6, "upper_mark_eV": -1.3}}, "states_at_the_fermi_level_per_eV_per_atom": 0.076, "mean_states_per_eV_per_atom_in_ranges_from_the_fermi_level": {"−1.5 to 0 eV": 0.35, "−0.3 to 0 eV": 0.067, "0 to 0.3 eV": 0.076, "0 to 1.5 eV": 0.18}, "shares_at_the_fermi_level_percent": {"Y 4d": 52, "As 4p": 39, "P 3p": 6, "the rest": 2}, "states_at_the_fermi_level_per_eV_per_atom_of_its_element": {"Y 4d": 0.08, "As 4s": 0.0, "As 4p": 0.071, "P 3p": 0.059}}, "ground_state": {"method": "r²SCAN", "program": "our DFT code", "energy_above_hull_meV_per_atom": 2, "magnetic_order": "none"}, "notes_on_the_results": {"notes": ["Part of Y 4d lies far down, among the s bands, which pull its lower mark down to −9.0 eV, and can pull its centre too, which comes out at −2.81 eV, so neither is given as a value.", "Within 1.5 eV of the Fermi level the density of states, per eV and atom and averaged over about 0.1 eV, is highest (0.89) at the lower end of that range. Within 1.5 eV of the Fermi level it is lowest (0.065) at −0.15 eV."]}, "run_times": {"this_property": ["Our DFT code, r²SCAN single point with density of states (12 atoms, 6×6×6 k-mesh, 1,210-point k-mesh for the density of states): 50 s on 16 vCPUs (AMD EPYC)."]}}